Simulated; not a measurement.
{"material": "amorphous Sn₅₆Si₃₀In₁₄ oxide", "nominal_atomic_percent": {"In": 4.78, "O": 65.87, "Si": 10.24, "Sn": 19.11}, "how_its_cells_were_made": "The learned potential PET-MAD-S 1.6 cooled 6 melts of about 99 atoms (starting temperature 3400 to 4100 K) at 75 to 90 K/ps, with its pressure corrected to DFT's, to 45% of their starting temperature, and then to 300 K in a few ps. VASP, in r²SCAN+rVV10 without spin, then relaxed each glass's atoms and volume at 0 K. Springs kept the hot anions from pairing. So fast a quench leaves more disorder than a real glass has, and the composition may really crystallise or unmix.", "cell": "Number 1 of 6. One cell's values scatter about the glass's.", "atoms_in_the_cell": {"In": 4, "O": 64, "Si": 10, "Sn": 19}, "structure": {"method": "A learned potential's quench, last relaxed in r²SCAN+rVV10 by our DFT code.", "cubic_cell_side_angstrom": 11.024, "positions_angstrom": {"In": [[10.89, 3.56, 8.59], [5.98, 3.18, 4.62], [2.89, 10.12, 1.22], [6.1, 0.27, 5.82]], "O": [[7.12, 0.12, 9.46], [3.95, 2.88, 9.5], [10.12, 7.98, 3.18], [8.68, 7.71, 7.14], [2.78, 2.22, 6.22], [7.62, 3.94, 3.62], [0.95, 2.95, 2.22], [6.45, 1.23, 4.01], [9.18, 5.5, 1.11], [10.04, 4.84, 3.74], [9.02, 9.28, 9.35], [4.81, 5.47, 8.22], [6.55, 2.27, 6.49], [9.28, 4.8, 8.36], [8.17, 6.52, 4.88], [6.98, 6.94, 2.3], [10.68, 6.96, 10.39], [2.69, 9.5, 10.15], [0.43, 2.98, 4.77], [3.09, 3.94, 0.8], [7.01, 9.79, 7.1], [2.01, 0.83, 0.3], [6.61, 3.08, 9.28], [9.29, 1.96, 8.47], [5.7, 3.94, 0.71], [0.28, 10.58, 9.63], [0.19, 4.35, 10.65], [5.75, 9.4, 4.85], [9.57, 10.28, 7.09], [3.97, 0.12, 5.37], [7.14, 5.08, 7.1], [5.11, 0.15, 8.08], [9.1, 3.77, 6.08], [2.29, 7.3, 8.94], [0.7, 5.95, 1.6], [1.01, 8.89, 0.94], [0.1, 8.4, 8.07], [5.65, 8.77, 9.23], [0.05, 6.5, 6.1], [9.38, 2.04, 2.57], [10.73, 10.09, 4.69], [1.14, 4.09, 7.12], [4.39, 5.21, 2.64], [4.82, 6.27, 10.78], [4.66, 2.65, 2.76], [4.14, 8.36, 0.89], [5.11, 4.89, 5.49], [2.63, 0.46, 8.58], [7.39, 0.6, 1.4], [3.15, 6.55, 6.33], [0.56, 0.74, 6.55], [8.27, 9.4, 4.48], [2.16, 9.26, 3.2], [9.52, 10.41, 2.35], [1.75, 6.4, 3.78], [2.39, 9.23, 6.18], [2.5, 4.18, 4.63], [0.94, 2.12, 9.63], [4.35, 7.51, 3.65], [5.77, 7.23, 6.51], [9.18, 1.15, 5.36], [9.66, 0.99, 0.25], [4.32, 10.52, 2.68], [4.81, 0.74, 0.36]], "Si": [[10.6, 5.71, 0.38], [9.55, 8.87, 7.88], [9.62, 9.47, 3.66], [5.66, 5.69, 6.87], [1.67, 3.28, 5.84], [10.28, 0.1, 5.87], [1.55, 0.58, 9.74], [4.43, 3.85, 1.7], [8.96, 0.77, 1.71], [6.26, 10.06, 8.51]], "Sn": [[5.31, 1.46, 9.62], [7.19, 8.22, 5.61], [0.92, 4.56, 3.31], [1.48, 2.89, 0.39], [0.84, 8.52, 10.0], [5.11, 4.45, 9.86], [5.64, 0.88, 2.2], [9.4, 2.87, 4.33], [7.88, 3.24, 7.68], [2.48, 0.3, 6.65], [9.26, 5.78, 6.51], [1.57, 7.47, 6.92], [4.0, 7.94, 9.89], [8.38, 5.72, 2.95], [3.81, 9.39, 4.38], [3.58, 5.89, 4.56], [9.2, 0.26, 9.54], [0.95, 7.79, 2.58], [5.13, 6.94, 1.8]]}}, "density": {"method": "The volume that VASP's r²SCAN+rVV10 gave after the learned potential's quench.", "known_error": "It was 4% from the measured density (root mean square) in 45 oxide glasses and dense films.", "g_per_cm3": 4.98}, "thermal_conductivity": {"method": "Calculated by the harmonic theory of Allen and Feldman, in r²SCAN+rVV10 without spin, by our plane-wave PAW DFT code. That relaxed the cell's atoms again at its volume, to 0.003 eV/Å, and found its force constants by perturbation theory, at 500 eV and Γ. They were interpolated to 4×4×4 wavevectors, with the long-ranged forces of the Born charges. A mode's diffusivity sums its couplings to the others by the heat flux, and we gave that sum's delta function a Gaussian's standard deviation of 1.2 meV, which is four spacings of the lower half of the modes. The modes have Bose–Einstein statistics, and the structure is frozen at every temperature. Anharmonicity, the long free paths of sound waves, any electrons' heat and a film's interfaces are left out.", "known_error": "It usually reads low, and it failed its check on films. For about 55 bulk oxide glasses at room temperature, it gave a median 0.8 of the measured value, and 0.65 to 1.1 for eight in ten. About a quarter of those were measured as diffusivities, which we multiplied by our own heat capacities. For 19 oxide and nitride films the median was 0.8 too, but that range was 0.5 to 1.6, and it predicted the changes between one laboratory's films no better than assuming none. In–Zn and In–Ga–Zn oxides read 0.45 to 0.75, and no oxide of Hf or Zr could be checked. Other temperatures are nearly unchecked, and the cold values can be much lower still, as Si₃N₄'s was at 100 K.", "at_300_k_w_per_m_k": 0.624, "along_x_y_and_z_at_300_k_w_per_m_k": [0.549, 0.682, 0.64], "by_temperature_w_per_m_k": {"100 K": 0.368, "150 K": 0.476, "200 K": 0.544, "250 K": 0.591, "300 K": 0.624, "400 K": 0.666, "500 K": 0.69, "600 K": 0.705}}, "dielectric_response": {"method": "Perturbation theory in r²SCAN+rVV10 by our DFT code, on a shifted 2×2×2 mesh, with the ions' part from the harmonic modes at Γ. One soft mode can dominate that part in a cell.", "known_error": "These weren't themselves checked against measurements. In 356 oxide cells both constants were a median 2% above those of a method in VASP, whose static constant erred by about 25% against measured oxides. That one was 1.6 to 1.8 times too high for five of nine films with much La or Zr, and only 0.4 to 0.6 of the four highest measured constants, those of Nb₂O₅, SrTa₂O₆, LaLuO₃ and a bismuth borate.", "electronic_dielectric_constant": 3.4, "static_dielectric_constant": 11.1, "mean_born_charges_e": {"In": 3.27, "O": -1.9, "Si": 3.36, "Sn": 3.93}}, "run_times": ["r²SCAN+rVV10 relaxation, perturbation theory with a field and Allen–Feldman sums in our DFT code (97 atoms): 498 s on 16 vCPUs (AMD EPYC)."]}